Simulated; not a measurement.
{"material": "amorphous Si₃N₄ on InGaAs₂", "family": "amorphous insulators on silicon, germanium and other cubic channels", "design": {"channel": "InGaAs2", "host": "Si", "guest": "Si", "share": 0.4, "nitrogen": 1}, "what": "one periodic stack of amorphous Si₃N₄ and InGaAs₂(001), with two interfaces", "formula": "Ga24In24As40N116Si81", "method": "A stack is periodic, with two abrupt interfaces on InGaAs₂(001), and has no native oxide, interlayer, hydrogen or fixed charge. Both of the channel's faces end in Ga and In. The insulator has just enough extra anions to take the electrons of the faces' cut bonds. The channel is an unstrained, ordered cell of eight atoms, and not a random alloy. The insulator was melted and quenched between the faces by the learned potential PET-MAD, with every mass set to 25 u, under restraints that keep the channel whole, its back bonds free of anions, the anions apart and the film unpolarised. Then r²SCAN relaxed it for up to about eight steps at one k-point, with the channel's inner planes held, and lined up the two sides by the potentials at their atoms. The insulator's edges are medians over 4 cells of the glass alone, which PET-MAD quenched and r²SCAN relaxed. They are from PBE0 with 1/ε∞ of exact exchange, in one snapshot of PET-MAD's zero-point and 300 K vibrations. The channel's edges are HSE06's at r²SCAN's lattice, with the valence edge raised as spin–orbit coupling raises r²SCAN's. The code is our DFT code, but for the channel's lattice and spin–orbit shift and the glass's ε∞, which are VASP's.", "check_against_measurements": {"summary": "This method failed its check, against internal photoemission from one group on 12 channels and photoemission from seven groups on silicon. Between channels, a change in the insulator's conduction edge over the channel's valence edge was 0.68 eV off (root mean square), where 0.5 was allowed and predicting no change gives 0.70. A change of insulator was 0.69 eV off for electrons, against 0.64, and 0.87 for holes, against 0.92. Without silica, both were about twice as far off as predicting no change. Against internal photoemission, the conduction edges of insulators other than silica lay 0.5 eV too low on silicon, on average, and 0.5 eV too high on germanium. Barriers for holes were 0.7 eV too high on average, and Al₂O₃'s and HfO₂'s on silicon 0.9 to 2.3 eV too high. Nine of the alloy channels weren't compared, SiGe among them. The channel's gap, which the barrier for electrons subtracts, is unchecked, as are the density, the permittivity and the bonds.", "properties": {}}, "caveats": ["The potential feels no long-range field, and it sets where the ions near the interface end up, and so the interface's dipole. Melting eight pairs again in r²SCAN moved their mean barriers by up to 0.7 eV, and the standard errors leave that out.", "A stack has a gap if r²SCAN gives it over 0.3 eV at its one k-point. The others are averaged in, and the mean is unsound if they are the majority.", "By our own rule, a cell is partly crystallised if its cations' strongest Bragg peak is over half a perfect crystal's. Glassy ones have 0.15 to 0.4 of it, and some lie between.", "The hybrid's gaps of these glasses can miss those of real films by about 2 eV either way. Silica's is 9.9 eV against a measured 8.9 (Afanas'ev and Stesmans, 2000)."], "this_stack": {"electron_barrier_ev": 2.028, "hole_barrier_ev": 2.106, "r2scan_gap_at_one_k_point_ev": 1.073}, "mean_of_all_stacks": {"electron_barrier_ev": null, "hole_barrier_ev": null, "percent_with_a_gap": 40.0}, "partly_crystallised": false, "strongest_bragg_peak_of_the_cations": 0.167, "mean_atom_of_the_channel_faces": {"bonds_to_insulator_anions": 1.688, "bonds_to_insulator_cations": 0.25, "bonds_along_the_face": 0.0, "share_with_under_four_bonds": 0.25}, "largest_force_left_ev_angstrom": 0.104, "quench_ps": 13.8, "structure_from_learned_potential": {"lattice_angstrom": [[11.782, 0.0, 0.0], [0.0, 11.782, 0.0], [0.0, 0.0, 33.041]], "sites_fractional": [["Ga", 0.975, 0.9408, 0.4354], ["In", 0.227, 0.1911, 0.4605], ["Ga", 0.9713, 0.4727, 0.4283], ["In", 0.3417, 0.7972, 0.4517], ["Ga", 0.5468, 0.0238, 0.4465], ["In", 0.7676, 0.2543, 0.4439], ["Ga", 0.502, 0.4791, 0.4559], ["In", 0.7556, 0.7395, 0.4444], ["As", 0.1266, 0.3536, 0.405], ["As", 0.388, 0.1236, 0.4068], ["As", 0.1432, 0.8634, 0.405], ["As", 0.3927, 0.6193, 0.4054], ["As", 0.6197, 0.378, 0.4012], ["As", 0.895, 0.1149, 0.4025], ["As", 0.6273, 0.8731, 0.3997], ["As", 0.8854, 0.6294, 0.3924], ["Ga", 0.0058, 0.2481, 0.3568], ["In", 0.2556, 0.0051, 0.3577], ["Ga", 0.0109, 0.754, 0.3554], ["In", 0.2493, 0.4995, 0.3592], ["Ga", 0.498, 0.2558, 0.3592], ["In", 0.7541, 0.0021, 0.3555], ["Ga", 0.5013, 0.7468, 0.3575], ["In", 0.7461, 0.4982, 0.3544], ["As", 0.1151, 0.125, 0.312], ["As", 0.385, 0.375, 0.312], ["As", 0.1151, 0.625, 0.312], ["As", 0.385, 0.875, 0.312], ["As", 0.6151, 0.125, 0.312], ["As", 0.885, 0.375, 0.312], ["As", 0.6151, 0.625, 0.312], ["As", 0.885, 0.875, 0.312], ["Ga", 0.0, 0.0, 0.2674], ["In", 0.25, 0.25, 0.2674], ["Ga", 0.0, 0.5, 0.2674], ["In", 0.25, 0.75, 0.2674], ["Ga", 0.5, 0.0, 0.2674], ["In", 0.75, 0.25, 0.2674], ["Ga", 0.5, 0.5, 0.2674], ["In", 0.75, 0.75, 0.2674], ["As", 0.1151, 0.375, 0.2229], ["As", 0.385, 0.125, 0.2229], ["As", 0.1151, 0.875, 0.2229], ["As", 0.385, 0.625, 0.2229], ["As", 0.6151, 0.375, 0.2229], ["As", 0.885, 0.125, 0.2229], ["As", 0.6151, 0.875, 0.2229], ["As", 0.885, 0.625, 0.2229], ["Ga", 0.0, 0.25, 0.1783], ["In", 0.25, 0.0, 0.1783], ["Ga", 0.0, 0.75, 0.1783], ["In", 0.25, 0.5, 0.1783], ["Ga", 0.5, 0.25, 0.1783], ["In", 0.75, 0.0, 0.1783], ["Ga", 0.5, 0.75, 0.1783], ["In", 0.75, 0.5, 0.1783], ["As", 0.1151, 0.125, 0.1337], ["As", 0.385, 0.375, 0.1337], ["As", 0.1151, 0.625, 0.1337], ["As", 0.385, 0.875, 0.1337], ["As", 0.6151, 0.125, 0.1337], ["As", 0.885, 0.375, 0.1337], ["As", 0.6151, 0.625, 0.1337], ["As", 0.885, 0.875, 0.1337], ["Ga", 0.9877, 0.0133, 0.0882], ["In", 0.2456, 0.256, 0.0905], ["Ga", 0.9986, 0.5055, 0.0866], ["In", 0.23, 0.7681, 0.0905], ["Ga", 0.4992, 0.0081, 0.0883], ["In", 0.7522, 0.2504, 0.0887], ["Ga", 0.503, 0.4984, 0.0918], ["In", 0.7493, 0.7527, 0.0865], ["As", 0.1199, 0.3806, 0.0443], ["As", 0.3957, 0.1556, 0.046], ["As", 0.0932, 0.8943, 0.0423], ["As", 0.3763, 0.6289, 0.0572], ["As", 0.64, 0.4005, 0.0464], ["As", 0.8728, 0.1345, 0.037], ["As", 0.6247, 0.8966, 0.0436], ["As", 0.8865, 0.6469, 0.035], ["Ga", 0.0079, 0.2555, 0.9963], ["In", 0.2715, 0.9999, 0.0157], ["Ga", 0.9421, 0.8249, 0.9907], ["In", 0.239, 0.5407, 0.0051], ["Ga", 0.5201, 0.2999, 0.0008], ["In", 0.7141, 0.0392, 0.9843], ["Ga", 0.4845, 0.7634, 0.0184], ["In", 0.7903, 0.487, 0.991], ["Si", 0.3797, 0.8061, 0.9541], ["N", 0.7125, 0.2869, 0.6771], ["Si", 0.6071, 0.6154, 0.5195], ["N", 0.3501, 0.5244, 0.9151], ["N", 0.1763, 0.2283, 0.642], ["Si", 0.9033, 0.5126, 0.7863], ["N", 0.1313, 0.3373, 0.7167], ["Si", 0.4163, 0.1372, 0.7044], ["N", 0.5775, 0.4758, 0.7855], ["Si", 0.1065, 0.785, 0.5785], ["N", 0.6711, 0.2793, 0.5418], ["N", 0.1695, 0.0737, 0.515], ["Si", 0.3359, 0.9266, 0.807], ["Si", 0.7215, 0.6754, 0.6526], ["N", 0.5124, 0.3454, 0.7157], ["N", 0.8968, 0.2584, 0.8933], ["Si", 0.6517, 0.6108, 0.7875], ["N", 0.0673, 0.7888, 0.8128], ["Si", 0.728, 0.9549, 0.772], ["Si", 0.5161, 0.8225, 0.7426], ["Si", 0.0277, 0.215, 0.7097], ["Si", 0.46, 0.1364, 0.8417], ["Si", 0.4449, 0.3511, 0.6675], ["N", 0.6686, 0.6835, 0.8333], ["Si", 0.3153, 0.5444, 0.6984], ["N", 0.1981, 0.8463, 0.7093], ["N", 0.4722, 0.6935, 0.964], ["Si", 0.4682, 0.4438, 0.7518], ["Si", 0.5663, 0.6228, 0.7041], ["N", 0.9021, 0.8405, 0.469], ["N", 0.1318, 0.1925, 0.8805], ["Si", 0.8068, 0.1806, 0.6536], ["Si", 0.0803, 0.4908, 0.7116], ["Si", 0.0784, 0.9398, 0.7063], ["N", 0.9898, 0.0327, 0.8086], ["Si", 0.9814, 0.3516, 0.539], ["Si", 0.317, 0.6733, 0.6168], ["N", 0.0226, 0.8179, 0.9406], ["Si", 0.3431, 0.807, 0.8851], ["Si", 0.7372, 0.812, 0.8504], ["Si", 0.344, 0.8629, 0.5723], ["N", 0.9774, 0.2362, 0.5104], ["N", 0.177, 0.6684, 0.6], ["N", 0.8705, 0.7917, 0.8728], ["N", 0.7557, 0.4213, 0.9307], ["Si", 0.501, 0.2012, 0.9245], ["N", 0.1043, 0.0889, 0.7228], ["N", 0.7602, 0.4221, 0.6113], ["Si", 0.2985, 0.1349, 0.6421], ["N", 0.7002, 0.5413, 0.686], ["Si", 0.6267, 0.2555, 0.7187], ["N", 0.8028, 0.0581, 0.7522], ["N", 0.1197, 0.5961, 0.959], ["N", 0.396, 0.8886, 0.7622], ["Si", 0.5178, 0.9548, 0.8817], ["N", 0.2442, 0.5688, 0.5135], ["N", 0.7118, 0.3799, 0.8492], ["Si", 0.0958, 0.5912, 0.5171], ["Si", 0.362, 0.5765, 0.8673], ["Si", 0.0754, 0.4677, 0.9416], ["N", 0.0006, 0.9153, 0.7486], ["Si", 0.721, 0.7988, 0.5641], ["N", 0.7509, 0.6978, 0.6043], ["Si", 0.2452, 0.3015, 0.7539], ["Si", 0.8296, 0.5916, 0.7165], ["Si", 0.4932, 0.8179, 0.6517], ["N", 0.2008, 0.8987, 0.5766], ["N", 0.262, 0.3137, 0.5033], ["N", 0.524, 0.3355, 0.8991], ["N", 0.3981, 0.4603, 0.8405], ["Si", 0.0269, 0.4606, 0.8465], ["Si", 0.6471, 0.4261, 0.8962], ["Si", 0.0368, 0.2135, 0.6189], ["Si", 0.6664, 0.9985, 0.6194], ["Si", 0.235, 0.4292, 0.5311], ["N", 0.7224, 0.9272, 0.5821], ["N", 0.3465, 0.2383, 0.9339], ["N", 0.5862, 0.5628, 0.9051], ["Si", 0.4441, 0.333, 0.854], ["N", 0.4982, 0.3445, 0.4871], ["Si", 0.6939, 0.1815, 0.578], ["N", 0.8615, 0.4051, 0.4611], ["Si", 0.9445, 0.7466, 0.5043], ["N", 0.7194, 0.5912, 0.4876], ["N", 0.3999, 0.5993, 0.5832], ["N", 0.4202, 0.8986, 0.9134], ["N", 0.9238, 0.3871, 0.8169], ["N", 0.6331, 0.9136, 0.7381], ["N", 0.294, 0.6513, 0.6665], ["N", 0.0972, 0.6939, 0.8784], ["N", 0.9959, 0.4645, 0.8972], ["Si", 0.3316, 0.902, 0.7123], ["Si", 0.6333, 0.3468, 0.8053], ["Si", 0.5761, 0.2294, 0.5028], ["Si", 0.8979, 0.4422, 0.5975], ["N", 0.3167, 0.4164, 0.6733], ["Si", 0.0784, 0.5966, 0.6316], ["N", 0.5787, 0.1808, 0.9672], ["N", 0.9393, 0.2061, 0.7493], ["Si", 0.631, 0.0079, 0.6943], ["N", 0.9968, 0.9292, 0.6671], ["Si", 0.4778, 0.4769, 0.585], ["N", 0.99, 0.3322, 0.5922], ["Si", 0.1829, 0.7063, 0.6959], ["N", 0.6419, 0.1371, 0.4722], ["Si", 0.0012, 0.153, 0.9035], ["N", 0.927, 0.0249, 0.8887], ["Si", 0.8426, 0.5143, 0.4933], ["N", 0.0713, 0.1676, 0.9511], ["N", 0.9672, 0.5997, 0.488], ["N", 0.5707, 0.9381, 0.653], ["Si", 0.1971, 0.2533, 0.8395], ["N", 0.6218, 0.842, 0.8813], ["N", 0.9554, 0.2078, 0.664], ["N", 0.4386, 0.8135, 0.6987], ["N", 0.6059, 0.7594, 0.5346], ["N", 0.8156, 0.1704, 0.8241], ["N", 0.459, 0.1762, 0.53], ["Si", 0.4565, 0.0857, 0.5698], ["Si", 0.5779, 0.6912, 0.8763], ["N", 0.3181, 0.0937, 0.593], ["N", 0.4082, 0.2145, 0.66], ["N", 0.3665, 0.8637, 0.9994], ["Si", 0.7111, 0.4101, 0.5609], ["Si", 0.8108, 0.1946, 0.7721], ["N", 0.95, 0.5124, 0.7331], ["Si", 0.4717, 0.5611, 0.9431], ["N", 0.3618, 0.7741, 0.5293], ["N", 0.7014, 0.284, 0.7635], ["N", 0.3226, 0.182, 0.7415], ["Si", 0.3385, 0.3896, 0.9385], ["N", 0.1923, 0.5789, 0.7267], ["Si", 0.3682, 0.6293, 0.5302], ["Si", 0.8755, 0.0398, 0.8389], ["N", 0.0573, 0.6876, 0.6725], ["Si", 0.9538, 0.0541, 0.7571], ["N", 0.7847, 0.5844, 0.7675], ["Si", 0.8383, 0.2988, 0.8471], ["N", 0.8104, 0.1814, 0.603], ["N", 0.2612, 0.6119, 0.8278], ["N", 0.8436, 0.7398, 0.5409], ["N", 0.4465, 0.5539, 0.7187], ["N", 0.7395, 0.0533, 0.6639], ["Si", 0.9804, 0.717, 0.8484], ["N", 0.5595, 0.123, 0.7156], ["N", 0.8385, 0.7091, 0.6823], ["N", 0.4374, 0.435, 0.9746], ["N", 0.4525, 0.9475, 0.5565], ["N", 0.0881, 0.4517, 0.5348], ["Si", 0.6762, 0.4144, 0.653], ["N", 0.9547, 0.5712, 0.6048], ["N", 0.263, 0.7644, 0.9257], ["N", 0.3841, 0.8044, 0.6171], ["N", 0.0707, 0.1119, 0.5826], ["N", 0.6047, 0.5069, 0.5572], ["N", 0.1902, 0.3749, 0.9426], ["N", 0.4752, 0.9015, 0.4736], ["Si", 0.2062, 0.1065, 0.7616], ["N", 0.5878, 0.6941, 0.7504], ["N", 0.8518, 0.4428, 0.543], ["Si", 0.8875, 0.6927, 0.587], ["Si", 0.1927, 0.2308, 0.9283], ["N", 0.7651, 0.9298, 0.8198], ["N", 0.9587, 0.3946, 0.9678], ["N", 0.0728, 0.7337, 0.5308], ["N", 0.3342, 0.0283, 0.6838], ["N", 0.4772, 0.5957, 0.4976], ["N", 0.4453, 0.9931, 0.833], ["Si", 0.0531, 0.1396, 0.5319], ["N", 0.2105, 0.9851, 0.7885], ["Si", 0.8914, 0.3811, 0.9215], ["N", 0.5313, 0.1016, 0.8876], ["Si", 0.3957, 0.3047, 0.5214], ["N", 0.4362, 0.6999, 0.8699], ["Si", 0.9133, 0.8899, 0.9157], ["N", 0.8304, 0.9119, 0.9586], ["Si", 0.4934, 0.8489, 0.5204], ["Si", 0.188, 0.3572, 0.665], ["Si", 0.124, 0.7176, 0.9285], ["N", 0.3417, 0.228, 0.8493], ["N", 0.1637, 0.403, 0.8361], ["Si", 0.1812, 0.7288, 0.8372], ["N", 0.1699, 0.224, 0.7896], ["N", 0.9754, 0.5862, 0.8234], ["Si", 0.964, 0.7963, 0.6585], ["N", 0.5269, 0.2572, 0.819], ["N", 0.9795, 0.7902, 0.6056], ["Si", 0.2738, 0.475, 0.813], ["N", 0.5825, 0.1099, 0.596], ["N", 0.3699, 0.3958, 0.5612], ["Si", 0.1968, 0.0421, 0.567], ["N", 0.5329, 0.4208, 0.6332], ["N", 0.0968, 0.4699, 0.6584], ["N", 0.3253, 0.415, 0.7679], ["N", 0.275, 0.839, 0.8424], ["Si", 0.0739, 0.9198, 0.7937], ["N", 0.5802, 0.7, 0.6604]]}, "structure_after_r2scan": {"lattice_angstrom": [[11.782, 0.0, 0.0], [0.0, 11.782, 0.0], [0.0, 0.0, 33.041]], "sites_fractional": [["Ga", 0.9713, 0.9276, 0.4375], ["In", 0.2163, 0.1723, 0.4589], ["Ga", 0.966, 0.4611, 0.4288], ["In", 0.332, 0.7838, 0.4494], ["Ga", 0.5401, 0.0065, 0.4465], ["In", 0.7652, 0.2347, 0.4459], ["Ga", 0.4986, 0.4604, 0.4556], ["In", 0.7494, 0.7244, 0.4435], ["As", 0.123, 0.3454, 0.4052], ["As", 0.3845, 0.1144, 0.4071], ["As", 0.139, 0.8539, 0.4049], ["As", 0.3945, 0.6107, 0.404], ["As", 0.6184, 0.3633, 0.4024], ["As", 0.8972, 0.1039, 0.4034], ["As", 0.6259, 0.8644, 0.3994], ["As", 0.8827, 0.6186, 0.3921], ["Ga", 0.002, 0.2441, 0.3567], ["In", 0.2509, 0.9997, 0.3579], ["Ga", 0.0053, 0.7489, 0.3553], ["In", 0.246, 0.4954, 0.3596], ["Ga", 0.4937, 0.2497, 0.3591], ["In", 0.7516, 0.998, 0.3559], ["Ga", 0.4975, 0.7434, 0.3569], ["In", 0.7385, 0.49, 0.3547], ["As", 0.1151, 0.125, 0.312], ["As", 0.385, 0.375, 0.312], ["As", 0.1151, 0.625, 0.312], ["As", 0.385, 0.875, 0.312], ["As", 0.6151, 0.125, 0.312], ["As", 0.885, 0.375, 0.312], ["As", 0.6151, 0.625, 0.312], ["As", 0.885, 0.875, 0.312], ["Ga", 0.0, 0.0, 0.2674], ["In", 0.25, 0.25, 0.2674], ["Ga", 0.0, 0.5, 0.2674], ["In", 0.25, 0.75, 0.2674], ["Ga", 0.5, 0.0, 0.2674], ["In", 0.75, 0.25, 0.2674], ["Ga", 0.5, 0.5, 0.2674], ["In", 0.75, 0.75, 0.2674], ["As", 0.1151, 0.375, 0.2229], ["As", 0.385, 0.125, 0.2229], ["As", 0.1151, 0.875, 0.2229], ["As", 0.385, 0.625, 0.2229], ["As", 0.6151, 0.375, 0.2229], ["As", 0.885, 0.125, 0.2229], ["As", 0.6151, 0.875, 0.2229], ["As", 0.885, 0.625, 0.2229], ["Ga", 0.0, 0.25, 0.1783], ["In", 0.25, 0.0, 0.1783], ["Ga", 0.0, 0.75, 0.1783], ["In", 0.25, 0.5, 0.1783], ["Ga", 0.5, 0.25, 0.1783], ["In", 0.75, 0.0, 0.1783], ["Ga", 0.5, 0.75, 0.1783], ["In", 0.75, 0.5, 0.1783], ["As", 0.1151, 0.125, 0.1337], ["As", 0.385, 0.375, 0.1337], ["As", 0.1151, 0.625, 0.1337], ["As", 0.385, 0.875, 0.1337], ["As", 0.6151, 0.125, 0.1337], ["As", 0.885, 0.375, 0.1337], ["As", 0.6151, 0.625, 0.1337], ["As", 0.885, 0.875, 0.1337], ["Ga", 0.9866, 0.0117, 0.0878], ["In", 0.2462, 0.2548, 0.0905], ["Ga", 0.9971, 0.5037, 0.0868], ["In", 0.23, 0.7675, 0.0901], ["Ga", 0.4987, 0.006, 0.0885], ["In", 0.751, 0.2507, 0.0884], ["Ga", 0.502, 0.4978, 0.0916], ["In", 0.7492, 0.7519, 0.0863], ["As", 0.113, 0.3735, 0.0442], ["As", 0.3938, 0.1509, 0.0459], ["As", 0.0901, 0.8905, 0.0417], ["As", 0.3699, 0.6223, 0.0565], ["As", 0.6333, 0.3958, 0.0453], ["As", 0.8658, 0.1268, 0.0371], ["As", 0.6184, 0.8899, 0.043], ["As", 0.8837, 0.6419, 0.0346], ["Ga", 0.9983, 0.2464, 0.9969], ["In", 0.269, 0.9959, 0.0149], ["Ga", 0.9349, 0.8188, 0.9911], ["In", 0.2285, 0.5345, 0.0055], ["Ga", 0.5131, 0.2906, 0.0005], ["In", 0.7046, 0.0312, 0.9844], ["Ga", 0.478, 0.756, 0.0176], ["In", 0.7839, 0.4792, 0.991], ["Si", 0.3679, 0.7941, 0.9539], ["N", 0.6975, 0.2676, 0.6768], ["Si", 0.5949, 0.5975, 0.519], ["N", 0.3388, 0.5111, 0.9152], ["N", 0.1609, 0.2092, 0.6419], ["Si", 0.8892, 0.4969, 0.7864], ["N", 0.1161, 0.3194, 0.7166], ["Si", 0.4007, 0.1186, 0.704], ["N", 0.5639, 0.4586, 0.7849], ["Si", 0.094, 0.7659, 0.5786], ["N", 0.6597, 0.2606, 0.5417], ["N", 0.1556, 0.0554, 0.5145], ["Si", 0.3218, 0.9096, 0.8068], ["Si", 0.7067, 0.6556, 0.6521], ["N", 0.4971, 0.3262, 0.7153], ["N", 0.8831, 0.2449, 0.8935], ["Si", 0.6376, 0.5939, 0.7874], ["N", 0.0533, 0.7724, 0.8129], ["Si", 0.7145, 0.9387, 0.772], ["Si", 0.5022, 0.8044, 0.7425], ["Si", 0.0117, 0.1986, 0.7096], ["Si", 0.4447, 0.1216, 0.8416], ["Si", 0.4302, 0.3319, 0.667], ["N", 0.6551, 0.6696, 0.8327], ["Si", 0.3015, 0.5247, 0.6982], ["N", 0.1834, 0.8268, 0.7089], ["N", 0.4609, 0.6816, 0.9635], ["Si", 0.4541, 0.4249, 0.7516], ["Si", 0.5518, 0.604, 0.704], ["N", 0.8948, 0.8247, 0.4691], ["N", 0.1184, 0.1793, 0.8805], ["Si", 0.792, 0.1615, 0.6536], ["Si", 0.0655, 0.4735, 0.711], ["Si", 0.0624, 0.9186, 0.7064], ["N", 0.9772, 0.017, 0.8083], ["Si", 0.9676, 0.3333, 0.5382], ["Si", 0.3042, 0.6531, 0.6165], ["N", 0.0116, 0.8062, 0.9403], ["Si", 0.3308, 0.792, 0.8848], ["Si", 0.7248, 0.7978, 0.8505], ["Si", 0.3314, 0.8438, 0.5719], ["N", 0.9614, 0.2164, 0.5104], ["N", 0.1642, 0.6493, 0.6001], ["N", 0.8578, 0.7776, 0.873], ["N", 0.7439, 0.4095, 0.9304], ["Si", 0.4888, 0.1889, 0.9245], ["N", 0.0854, 0.0702, 0.723], ["N", 0.7465, 0.404, 0.6112], ["Si", 0.2836, 0.1168, 0.6414], ["N", 0.686, 0.5223, 0.6856], ["Si", 0.6113, 0.2364, 0.7184], ["N", 0.7894, 0.0415, 0.7518], ["N", 0.1079, 0.5844, 0.9592], ["N", 0.3814, 0.8687, 0.7623], ["Si", 0.5042, 0.9412, 0.8813], ["N", 0.2319, 0.5505, 0.5133], ["N", 0.698, 0.3639, 0.8487], ["Si", 0.084, 0.5724, 0.517], ["Si", 0.3498, 0.5618, 0.8671], ["Si", 0.0639, 0.4557, 0.9418], ["N", 0.9847, 0.8962, 0.7487], ["Si", 0.7076, 0.7806, 0.5638], ["N", 0.7378, 0.6808, 0.6041], ["Si", 0.2302, 0.2844, 0.754], ["Si", 0.8147, 0.573, 0.7164], ["Si", 0.479, 0.798, 0.6514], ["N", 0.1882, 0.88, 0.5765], ["N", 0.2511, 0.2952, 0.5014], ["N", 0.5125, 0.3213, 0.8984], ["N", 0.3837, 0.4453, 0.8401], ["Si", 0.0127, 0.4459, 0.8465], ["Si", 0.6351, 0.4121, 0.8959], ["Si", 0.0212, 0.1947, 0.6184], ["Si", 0.6527, 0.9789, 0.619], ["Si", 0.223, 0.4098, 0.5296], ["N", 0.7085, 0.91, 0.5811], ["N", 0.3347, 0.2263, 0.934], ["N", 0.5738, 0.5489, 0.9044], ["Si", 0.4303, 0.3185, 0.8541], ["N", 0.4882, 0.325, 0.4862], ["Si", 0.681, 0.1633, 0.5779], ["N", 0.8548, 0.3897, 0.4604], ["Si", 0.9336, 0.7294, 0.5045], ["N", 0.7073, 0.5736, 0.4868], ["N", 0.3867, 0.5794, 0.5828], ["N", 0.4069, 0.8847, 0.9127], ["N", 0.9093, 0.3721, 0.8169], ["N", 0.6193, 0.8959, 0.7383], ["N", 0.2809, 0.6319, 0.6664], ["N", 0.084, 0.6793, 0.8786], ["N", 0.9849, 0.4501, 0.8973], ["Si", 0.3168, 0.8828, 0.7123], ["Si", 0.6191, 0.3297, 0.8051], ["Si", 0.5657, 0.2103, 0.5024], ["Si", 0.8839, 0.4234, 0.5972], ["N", 0.3018, 0.397, 0.6729], ["Si", 0.0648, 0.5773, 0.631], ["N", 0.5699, 0.1704, 0.9664], ["N", 0.9245, 0.1911, 0.7492], ["Si", 0.6167, 0.9885, 0.6941], ["N", 0.9805, 0.9088, 0.6673], ["Si", 0.4643, 0.4571, 0.584], ["N", 0.9757, 0.3133, 0.5915], ["Si", 0.1693, 0.6865, 0.6956], ["N", 0.6355, 0.1195, 0.4724], ["Si", 0.9886, 0.1405, 0.9038], ["N", 0.9159, 0.0116, 0.8883], ["Si", 0.8309, 0.4972, 0.4927], ["N", 0.0588, 0.1579, 0.9511], ["N", 0.9554, 0.583, 0.4879], ["N", 0.5588, 0.9167, 0.6528], ["Si", 0.1825, 0.2384, 0.8393], ["N", 0.6085, 0.8285, 0.8806], ["N", 0.9405, 0.1897, 0.6638], ["N", 0.4249, 0.7959, 0.6985], ["N", 0.5926, 0.741, 0.5343], ["N", 0.8025, 0.1549, 0.8239], ["N", 0.4474, 0.1569, 0.5291], ["Si", 0.4432, 0.0675, 0.5693], ["Si", 0.5649, 0.677, 0.8761], ["N", 0.304, 0.0766, 0.5922], ["N", 0.3932, 0.1954, 0.6594], ["N", 0.3592, 0.8557, 0.9986], ["Si", 0.6982, 0.3917, 0.5606], ["Si", 0.7965, 0.1776, 0.7719], ["N", 0.9356, 0.4951, 0.7329], ["Si", 0.4606, 0.5486, 0.9431], ["N", 0.3501, 0.7555, 0.5293], ["N", 0.6855, 0.2652, 0.7632], ["N", 0.3058, 0.1647, 0.7406], ["Si", 0.3265, 0.3778, 0.9393], ["N", 0.1783, 0.5596, 0.7262], ["Si", 0.3568, 0.6108, 0.5294], ["Si", 0.8636, 0.0256, 0.8388], ["N", 0.0439, 0.6674, 0.6721], ["Si", 0.9416, 0.038, 0.7565], ["N", 0.7704, 0.567, 0.7672], ["Si", 0.8244, 0.2832, 0.8471], ["N", 0.7969, 0.162, 0.6031], ["N", 0.2478, 0.5968, 0.8276], ["N", 0.8308, 0.7215, 0.5406], ["N", 0.4327, 0.5344, 0.7183], ["N", 0.7248, 0.0343, 0.6638], ["Si", 0.9669, 0.7015, 0.8489], ["N", 0.5439, 0.1037, 0.7149], ["N", 0.8247, 0.6887, 0.6816], ["N", 0.4293, 0.4227, 0.9741], ["N", 0.4383, 0.9295, 0.5561], ["N", 0.0761, 0.4316, 0.5336], ["Si", 0.6616, 0.3947, 0.6526], ["N", 0.9409, 0.5524, 0.6044], ["N", 0.2509, 0.7509, 0.9256], ["N", 0.3711, 0.7844, 0.6167], ["N", 0.057, 0.0933, 0.5822], ["N", 0.5916, 0.4877, 0.5565], ["N", 0.1784, 0.3629, 0.9419], ["N", 0.4659, 0.8837, 0.473], ["Si", 0.1903, 0.0886, 0.7613], ["N", 0.5738, 0.6762, 0.7499], ["N", 0.839, 0.4244, 0.5425], ["Si", 0.8743, 0.6744, 0.5867], ["Si", 0.1805, 0.2191, 0.9281], ["N", 0.753, 0.9156, 0.8199], ["N", 0.9469, 0.3838, 0.9679], ["N", 0.0609, 0.7145, 0.5311], ["N", 0.3189, 0.0092, 0.6835], ["N", 0.4654, 0.5768, 0.4969], ["N", 0.4305, 0.9786, 0.8325], ["Si", 0.0399, 0.1218, 0.5317], ["N", 0.1966, 0.9662, 0.7874], ["Si", 0.8793, 0.3683, 0.9215], ["N", 0.5156, 0.0876, 0.8875], ["Si", 0.3843, 0.2853, 0.52], ["N", 0.4237, 0.6854, 0.869], ["Si", 0.9022, 0.8781, 0.9157], ["N", 0.8222, 0.9047, 0.9589], ["Si", 0.4804, 0.8311, 0.5199], ["Si", 0.1727, 0.3376, 0.6651], ["Si", 0.1121, 0.705, 0.9285], ["N", 0.327, 0.2139, 0.8489], ["N", 0.1485, 0.3874, 0.8349], ["Si", 0.1675, 0.7134, 0.8372], ["N", 0.1555, 0.206, 0.7896], ["N", 0.9602, 0.5713, 0.8236], ["Si", 0.9493, 0.7756, 0.6585], ["N", 0.512, 0.2413, 0.8187], ["N", 0.9673, 0.7705, 0.6055], ["Si", 0.2596, 0.4597, 0.8128], ["N", 0.5694, 0.091, 0.5955], ["N", 0.3567, 0.376, 0.5599], ["Si", 0.1832, 0.0232, 0.5664], ["N", 0.5189, 0.4004, 0.6325], ["N", 0.0822, 0.4507, 0.6581], ["N", 0.3109, 0.3978, 0.7677], ["N", 0.2609, 0.8237, 0.8424], ["Si", 0.0587, 0.9026, 0.7935], ["N", 0.5653, 0.6795, 0.66]]}, "definitions": "The barrier for holes is the channel's valence edge less the insulator's, and that for electrons is the insulator's conduction edge less the channel's. By our own rule, the glass's valence edge passes over one filled level for every 20 anions, which in oxides usually puts it 0.2 to 0.7 eV under the highest, and with nitrogen can put it further. Its conduction edge passes over up to as many empty levels that are spread over fewer than ten atoms.", "notes_on_the_results": {"why_null": "Most of this design's stacks have no gap, so charge can cross their interfaces and pin the line-up. The mean barriers are left null, as are those of each stack with no gap."}, "run_times": ["r²SCAN and HSE06 on the channel's crystal in our DFT code (8 atoms): 279 s on 16 vCPUs (AMD EPYC).", "melt, quench and vibrations of the glass with PET-MAD, 6 runs (133 atoms): 1,193 to 2,616 s each on 4 vCPUs (AMD EPYC, Intel Xeon).", "r²SCAN relaxation of the glass in our DFT code, 4 runs (133 atoms): 79 to 290 s each on 16 vCPUs (AMD EPYC, Intel Xeon).", "levels of the glass in our DFT code, once with HSE06 and twice with dielectric-dependent PBE0, 4 runs (133 atoms): 159 to 554 s each on 16 vCPUs (AMD EPYC).", "r²SCAN relaxation of the glass in our DFT code, with no result, 2 runs: 426 to 489 s each on 16 vCPUs (AMD EPYC, Intel Xeon).", "melt and quench of the insulator on the channel with PET-MAD, 10 runs (285 atoms): 1,355 to 1,627 s each on 16 vCPUs (AMD EPYC).", "r²SCAN relaxation of the stack in our DFT code, 10 runs (285 atoms): 301 to 610 s each on 16 vCPUs (AMD EPYC, Intel Xeon)."]}